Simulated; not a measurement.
{"formula": "PbCo2SbO6", "space_group": "R3", "property": "orbital make-up of the electronic states", "method": {"name": "r²SCAN+U (U = 2.3 eV on Co), with Löwdin's projections of the states", "program": "our DFT code", "known_error": "In our tests on eleven compounds of Cr to Ni, VASP's U, which acts on other orbitals than our DFT code's, gave the d states 1 to 9 points more of the valence edge, in one made the lowest empty state another band's, and moved the d states' centre up by up to 0.4 eV and the anion's p down by up to 0.6 in the five where those were compared, while another choice of orbitals often changes a share by 10 to 60% of itself."}, "notes": ["Our DFT code projects the states on free atoms' orbitals, made orthogonal by Löwdin's method, and our own script averages over energy, so counts and shares are approximate.", "A shell's centre is the mean energy of the middle 80% of its filled states, over all its element's atoms, and its marks are the means around their 10% and 90% points. Its count includes its share of the bonds, so a formally empty shell has one too.", "What a shell has below the lowest energy that is counted, as in the 2s bands of N, O and F, is left out, so its count can be short.", "Energies are from the valence-band top, and states are counted down to −12 eV, or −17 for Pb 6s and Sb 5s. A shell may have gaps between its marks, so its centre is a mean and needn't be a level. Weight in a distant band can pull a mark far out, and the centre too.", "The U lowers the filled states of the shell that it acts on and raises the empty ones, so these figures depend on its size.", "The shares of the highest filled and the lowest empty state are means over any states that are degenerate with them. Those within 0.3 eV can differ, since a flatter band nearby can outweigh that state.", "The rest of the states lies in shells that aren't named, such as most elements' outer s, or in no orbital, as between the atoms. Most metals' empty p shells aren't projected on, so their neighbours' counts and shares take in part of that weight.", "These states are calculated without spin–orbit coupling, which would split Pb 6p and Sb 5p.", "The remaining notes are on the crystal's structure and ground state.", "In our tests on oxides, the gap in r²SCAN with a U missed measured ones by 0.5 eV on average, and was about as often too wide as too narrow.", "r²SCAN+U can choose the wrong magnetic order, or give one to a crystal that really has none."], "caution": "The crystal's structure or ground state is in some doubt; see the notes after the results.", "structure": {"cell": {"a": 5.177, "c": 17.758}, "sites": [["Pb", "3a", 0, 0, 0], ["Co", "3a", 0, 0, 0.1741], ["Co", "3a", 0, 0, 0.8242], ["Sb", "3a", 0, 0, 0.5064], ["O", "9b", 0.006, 0.6798, 0.2292], ["O", "9b", 0.0126, 0.3689, 0.7798]], "relaxed_in": "r²SCAN+U (U = 2.3 eV on Co)", "starting_structure": "a calculated one from the Alexandria database"}, "values": {"filled_shells": {"Pb 6s": {"electrons_per_atom": 1.9, "centre_eV": -5.8, "lower_mark_eV": -8.0, "upper_mark_eV": -0.9}, "Pb 6p": {"electrons_per_atom": 0.8, "centre_eV": -3.58, "lower_mark_eV": -6.0, "upper_mark_eV": -1.3}, "Co 3d": {"electrons_per_atom": 7.2, "centre_eV": -2.33, "lower_mark_eV": -5.1, "upper_mark_eV": -0.4}, "Sb 5s": {"electrons_per_atom": 0.7, "centre_eV": -8.26, "lower_mark_eV": -8.9, "upper_mark_eV": -4.4}, "Sb 5p": {"electrons_per_atom": 1.1, "centre_eV": -5.15, "lower_mark_eV": -6.2, "upper_mark_eV": -2.5}, "O 2p": {"electrons_per_atom": 5.0, "centre_eV": -3.23, "lower_mark_eV": -6.1, "upper_mark_eV": -0.9}}, "shares_within_0.3_eV_of_the_valence_band_top_percent": {"O 2p": 49, "Co 3d": 45, "Pb 6s": 3, "Pb 6p": 1, "Sb 5p": 1, "the rest": 2}, "shares_within_0.3_eV_of_the_conduction_band_bottom_percent": {"Co 3d": 60, "O 2p": 21, "Pb 6p": 10, "Sb 5p": 2, "Sb 5s": 1, "the rest": 6}, "shares_of_the_highest_filled_state_percent": {"O 2p": 47, "Co 3d": 44, "Pb 6s": 7, "the rest": 1}, "shares_of_the_lowest_empty_state_percent": {"Co 3d": 55, "O 2p": 18, "Pb 6p": 16, "Sb 5p": 3, "Sb 5s": 1, "the rest": 8}}, "ground_state": {"method": "r²SCAN+U", "program": "our DFT code", "energy_above_hull_meV_per_atom": 64, "magnetic_order": "antiferromagnetic"}, "notes_on_the_results": {"notes": ["The remaining notes are on the crystal's structure and ground state.", "The electrons with a U may settle in several states, and this is the lowest that a search found in this cell."]}, "run_times": {"this_property": ["Our DFT code, r²SCAN+U single point with density of states (40 atoms, 36 k-points, 378-point k-mesh for the density of states, spin-polarised): 30 min on 16 vCPUs (Intel Xeon)."]}}